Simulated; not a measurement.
{"formula": "Li6BeZrF12", "space_group": "I4_1/amd", "property": "relaxed structure and formation energy", "method": {"name": "r²SCAN", "program": "dft", "known_error": "On oxides and halides in our tests, it missed measured formation enthalpies by 0.07 eV per atom and volumes by 1% on average. Its competing phases and elements may have used any of our builds. Put on one zero, their energies agreed within 0.13 meV per atom in nine of ten, but about one magnetic run in fifty ended in another state."}, "notes": ["The hull is built from a list of measured and predicted phases of these elements, in the same method. Most of those were relaxed by a learned potential and then loosely by DFT, which in a few left the potential's cell as it was.", "In our tests the cohesive energies of 22 transition metals missed by 0.4 eV per atom on average, and a compound carries its elements' errors in proportion.", "A label such as Li1 counts that element's sites, in the structure's order.", "The formation energy is relative to bcc Li, hcp Be, ω-Zr (lower in r²SCAN than its usual form) and F₂ molecules.", "Our list of phases has no other structure of this formula, so none was compared.", "The gap of a halide in r²SCAN is typically 25 to 35% too narrow, by our tests."], "caution": "Some of these results are doubtful; see the notes after them.", "values": {"formation_energy_eV_per_atom": -3.456, "energy_above_hull_meV_per_atom": 10, "cohesive_energy_eV_per_atom": 4.93, "band_gap_eV": 7.14, "gap_is_direct": false, "least_direct_gap_eV": 7.16, "density_g_per_cm3": 3.12, "volume_Å3_per_atom": 9.84, "magnetic_order": "none", "dimensions_of_bonding": 3, "is_polar": false, "nearest_neighbours_Å": {"Be–F": 1.57, "Li–F": 1.81, "Zr–F": 2.07}, "neighbours": {"Li1": "6 F (2 at 1.90, 2 at 2.08 and 2 at 2.11 Å)", "Li2": "6 F (2 at 1.81, 2 at 2.09 and 2 at 2.25 Å, the nearest two 166° apart) [LiF₆ octahedron, uneven bonds, angles 75 to 101°]", "Be": "4 F at 1.57 Å [BeF₄ tetrahedron]", "Zr": "8 F (4 at 2.07 and 4 at 2.17 Å) [distorted ZrF₈ triangular dodecahedron]", "F1": "3 Li (2 at 1.81 and 1 at 2.11 Å, the nearest two 129° apart) and 1 Zr at 2.17 Å", "F2": "3 Li (1 at 1.90 and 2 at 2.25 Å) and 1 Zr at 2.07 Å", "F3": "1 Be at 1.57 Å and 3 Li (1 at 2.08 and 2 at 2.09 Å)"}, "shortest_distances_of_other_pairs_Å": {"Li–Li": 2.94, "Li–Be": 3.21, "Li–Zr": 3.3}, "lowest_mixture_of_other_formulas": [{"formula": "Li4ZrF8", "space_group": "Pnma", "share_of_atoms": 0.65, "formation_energy_eV_per_atom": -3.538, "structure_is_from": "the Materials Project"}, {"formula": "Li2BeF4", "space_group": "R-3", "share_of_atoms": 0.35, "formation_energy_eV_per_atom": -3.331, "structure_is_from": "the Materials Project"}], "energy_above_that_mixture_meV_per_atom": 10}, "measured": ["Measured at an unlisted temperature: a = 6.570 Å and c = 18.620 Å (Sears and Burns, Journal of Chemical Physics 41, 3478, 1964; COD 1528861). The relaxed volume is 2.0% smaller. In the measured cell, the relaxed fractional coordinates put every atom within 0.05 Å of its measured place.", "Measured: density 3.06 g/cm³ (single crystal, X-ray density).", "Measured: volume 10.05 Å³/atom (diffraction)."], "structure": {"origin_choice": 2, "cell": {"a": 6.542, "c": 18.397}, "sites": [["Li", "8e", 0, 0.25, 0.103], ["Li", "16f", 0.2352, 0, 0], ["Be", "4a", 0, 0.75, 0.125], ["Zr", "4b", 0, 0.25, 0.375], ["F", "16h", 0, 0.0197, 0.2901], ["F", "16h", 0, 0.0365, 0.5772], ["F", "16h", 0, 0.0572, 0.9255]], "relaxed_in": "r²SCAN", "before_relaxation": {"source": "a measured one from the Crystallography Open Database", "space_group": "I4_1/amd", "origin_choice": 2, "cell": {"a": 6.57, "c": 18.62}, "sites": [["Li", "8e", 0, 0.25, 0.1034], ["Li", "16f", 0.2303, 0, 0], ["Be", "4a", 0, 0.75, 0.125], ["Zr", "4b", 0, 0.25, 0.375], ["F", "16h", 0, 0.026, 0.2903], ["F", "16h", 0, 0.034, 0.5793], ["F", "16h", 0, 0.0568, 0.9246]]}}, "notes_on_the_results": {"notes": ["A learned potential took the relaxation's first steps, and DFT finished it. Its relaxation looked for no distortion of lower symmetry, except any that an order of spins or orbitals brings. A separate calculation of its harmonic phonons, in the same method, gave an imaginary mode. That may mean that the crystal would distort at 0 K. These values are for the structure as given.", "Through its 6 F, each Li shares edges with 4 Li and 2 Zr, and corners with 4 Li (Li–F–Li 120 to 129°) and 2 Be. Through its 4 F, Be shares corners with 12 Li. Through its 8 F, Zr shares edges with 12 Li.", "The relaxed crystal is itself among the listed phases, one from the Materials Project, and the Materials Project or the COD lists a sample in its space group.", "No moments survive from a start with parallel spins.", "The band gap is indirect, from a point near k = (0.36, 0, 1) to a point near k = (0.38, 0.38, 0). The least direct gap lies at a point near k = (0.4, 0, 1). Here k is in the reciprocal axes of the conventional cell."]}, "run_times": {"relaxation_and_ground_state": ["The learned potential PET-MAD, first guess at the structure, which DFT may not use (40 atoms): 11 s on 4 vCPUs (AMD EPYC).", "r²SCAN single point (40 atoms, 32 k-points, spin-polarised): 23 s on 4 vCPUs (AMD EPYC).", "r²SCAN single point (40 atoms, 100 k-points): 11 s on 16 vCPUs (AMD EPYC).", "r²SCAN relaxation (40 atoms, 32 k-points, 6 steps): 12 s on 16 vCPUs (AMD EPYC).", "r²SCAN single point with band energies, 2 runs (40 atoms, 32 k-points): 7 s (bands at 15 k-points) and 10 s (bands at 41 k-points) on 16 vCPUs (AMD EPYC).", "Together these used 13 vCPU-minutes."]}}